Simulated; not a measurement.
{"formula": "RbGdP4O12", "space_group": "P2_1/c", "property": "a calculation that gave no result", "of": {"calculation": "magnetocrystalline anisotropy", "settings": {"functional": "r2SCAN", "self-consistent": true}}, "method": {"name": "magnetocrystalline anisotropy, for the crystal as relaxed in r²SCAN", "program": "dft"}, "notes": ["The remaining notes are on the crystal's structure and ground state.", "The gap in r²SCAN is typically 20 to 30% too narrow, by our tests.", "r²SCAN can choose the wrong magnetic order, or give one to a crystal that really has none."], "caution": "The crystal's structure or ground state is in some doubt; see the notes after the results.", "structure": {"cell": {"a": 10.383, "b": 8.962, "c": 12.834, "beta": 124.71}, "sites": [["Rb", "4e", 0.2387, 0.0664, 0.0434], ["Gd", "4e", 0.3159, 0.7273, 0.8167], ["P", "4e", 0.0246, 0.0253, 0.2768], ["P", "4e", 0.1979, 0.6068, 0.0225], ["P", "4e", 0.3228, 0.172, 0.363], ["P", "4e", 0.3864, 0.0941, 0.7408], ["O", "4e", 0.0382, 0.5462, 0.8979], ["O", "4e", 0.0694, 0.5853, 0.7156], ["O", "4e", 0.1334, 0.5937, 0.3043], ["O", "4e", 0.154, 0.1558, 0.3401], ["O", "4e", 0.1614, 0.7092, 0.0938], ["O", "4e", 0.2647, 0.0496, 0.5958], ["O", "4e", 0.2761, 0.208, 0.7534], ["O", "4e", 0.2997, 0.6618, 0.9838], ["O", "4e", 0.3675, 0.0317, 0.3293], ["O", "4e", 0.4244, 0.5378, 0.3241], ["O", "4e", 0.4267, 0.2422, 0.4897], ["O", "4e", 0.482, 0.6798, 0.745]], "relaxed_in": "r²SCAN", "starting_structure": "a measured one from the Crystallography Open Database"}, "ground_state": {"method": "r²SCAN", "program": "dft", "energy_above_hull_meV_per_atom": 0, "magnetic_order": "ferromagnetic", "kind_of_order_is_decided_in_this_method": false}, "notes_on_the_results": {"notes": ["The anisotropy is not settled, since the spins' response to spin–orbit coupling comes out unstable. An unstable response may be the method's fault, or the calculated collinear order may be no minimum.", "The remaining notes are on the crystal's structure and ground state.", "The magnetic order is undecided, since the lowest states are too close to rank with confidence."]}, "run_times": {"this_calculation": ["r²SCAN single point with force-theorem magnetic anisotropy, stopped by an error, 3 runs (72 atoms, 12 k-points, spin-polarised): 3.0 to 8.2 min each on 16 vCPUs (AMD EPYC), summing to 16 min."]}}